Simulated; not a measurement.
{"formula": "BaIn2Te4", "space_group": "Cccm", "property": "lattice thermal conductivity", "of": {"temperature_K": 600}, "method": {"name": "the phonons' Boltzmann equation with three-phonon, four-phonon and isotope scattering, and wave-like tunnelling between branches, on forces from r²SCAN+rVV10", "program": "The DFT code, phono3py 4.13 and FourPhonon 1.3, with our own scripts for the force constants", "known_error": "In our test of r²SCAN near 300 K on 44 crystals that are bonded in three dimensions, it lay typically 13% above single crystals' measured values and 50% above polycrystals', and one in ten was off by a factor of 2."}, "notes": ["The crystal is taken as perfectly ordered, and any mixing of its elements on one kind of site, as in a solid solution, would usually lower the conductivity, and greatly if their masses differ widely.", "The conductivity is a mean over directions, for the perfect lattice as it is at 0 K, whether or not that survives to this temperature.", "The force constants were fitted to the forces in 100 randomly displaced supercells, with Born charges found by perturbation theory with r²SCAN.", "The strongest bonds set the cubic forces' share, which says little of a loosely held atom.", "The carriers' medians are weighted by the heat that each mode carries, and that of the free path needn't be the product of the other two. These medians follow whichever modes still carry the heat, so more scattering can raise them.", "Branches are counted from the lowest at each wavevector.", "The phonons' mesh has 550 wavevectors, and a listed mode's share of the heat is that of all its equivalent wavevectors together. The modes nearest Γ also stand for the longer waves that the mesh misses, so their shares, and those of the lowest frequencies, depend on the mesh. The four-phonon rates are sampled at random, so the lifetime and share of a mode that is scattered mostly that way can be far off.", "Tunnelling between branches is in the conductivity, and is left out of the shares of the heat and of the medians.", "The grains' walls are taken to scatter every phonon. The values by axis within one grain have the bulk crystal's tunnelling.", "An element's sites are numbered in the order in which the structure lists them.", "Wavevectors q are in the reciprocal axes of the conventional cell.", "The values leave out spin–orbit coupling.", "The remaining notes are on the crystal's structure and ground state.", "The gap in r²SCAN+rVV10 is typically 20 to 30% too narrow, by our tests.", "With spin–orbit coupling a gap in r²SCAN+rVV10 is usually too narrow, so it needn't be nearer the real one than the gap without."], "structure": {"cell": {"a": 7.177, "b": 12.089, "c": 12.185}, "sites": [["Ba", "4a", 0, 0, 0.25], ["In", "8l", 0.0017, 0.2611, 0], ["Te", "8k", 0.25, 0.25, 0.1787], ["Te", "8l", 0.2343, 0.9284, 0]], "relaxed_in": "r²SCAN+rVV10", "starting_structure": "a calculated one from the Materials Project"}, "values": {"conductivity_W_per_m_K": 0.73, "conductivity_by_axis_W_per_m_K": {"a": 0.99, "b": 0.62, "c": 0.59}, "isotopically_pure_conductivity_W_per_m_K": 0.74, "conductivity_in_100_nm_grains_W_per_m_K": 0.6, "conductivity_by_axis_within_one_100_nm_grain_W_per_m_K": {"a": 0.79, "b": 0.52, "c": 0.48}, "frequency_below_which_heat_is_carried_in_100_nm_grains_cm-1": {"50%": 30, "90%": 77}, "percent_of_heat_by_the_lowest_three_branches_in_100_nm_grains": 57, "lattice_thermal_diffusivity_mm2_per_s": 0.67, "isochoric_heat_capacity_MJ_per_m3_K": 1.09, "heat_carriers": {"median_free_path_nm": 15, "median_speed_km_per_s": 1.4, "median_lifetime_ps": 10.0, "percent_of_heat_capacity_that_carries_half_the_heat": 1.3}, "frequency_below_which_heat_is_carried_cm-1": {"50%": 26, "90%": 72}, "percent_of_heat_by_frequency_cm-1": {"0 to 20": 38, "20 to 30": 22, "30 to 40": 13, "40 to 50": 5, "50 to 60": 7, "60 to 70": 4, "70 to 80": 4, "80 to 90": 2, "90 to 100": 1, "over 100": 5}, "percent_of_heat_by_branch": {"1": 19, "2": 22, "3": 23, "4": 4, "5": 5, "6": 1, "7 to 42": 26}, "modes_that_carry_the_most_heat": [{"branch": 3, "at": "q = (1/11, 0, 0)", "equivalent_wavevectors": 2, "frequency_cm-1": 13, "speed_km_per_s": 3.1, "lifetime_ps": 76, "percent_of_heat": 4.7}, {"branch": 3, "at": "q = (1/11, 0, 1/5)", "equivalent_wavevectors": 4, "frequency_cm-1": 18, "speed_km_per_s": 2.6, "lifetime_ps": 25, "percent_of_heat": 2.4}, {"branch": 3, "at": "q = (1/11, 1/5, 1/5)", "equivalent_wavevectors": 8, "frequency_cm-1": 23, "speed_km_per_s": 2.5, "lifetime_ps": 13, "percent_of_heat": 2.1}, {"branch": 2, "at": "q = (1/11, 0, 1/5)", "equivalent_wavevectors": 4, "frequency_cm-1": 12, "speed_km_per_s": 1.7, "lifetime_ps": 48, "percent_of_heat": 2.0}, {"branch": 2, "at": "q = (1/11, 1/5, 0)", "equivalent_wavevectors": 4, "frequency_cm-1": 12, "speed_km_per_s": 1.6, "lifetime_ps": 46, "percent_of_heat": 1.8}, {"branch": 3, "at": "q = (0, 0, 1/5)", "equivalent_wavevectors": 2, "frequency_cm-1": 15, "speed_km_per_s": 2.6, "lifetime_ps": 29, "percent_of_heat": 1.8}, {"branch": 3, "at": "q = (0, 1/5, 0)", "equivalent_wavevectors": 2, "frequency_cm-1": 15, "speed_km_per_s": 2.6, "lifetime_ps": 28, "percent_of_heat": 1.7}, {"branch": 3, "at": "q = (1/11, 1/5, 0)", "equivalent_wavevectors": 4, "frequency_cm-1": 20, "speed_km_per_s": 2.8, "lifetime_ps": 15, "percent_of_heat": 1.6}], "heat_capacity_weighted_anharmonic_linewidth_percent_of_frequency": 4.0, "cubic_forces_at_classical_thermal_displacements_percent_of_harmonic": 29, "four_phonon_percent_of_heat_carrying_phonons_scattering": 15, "tunnelling_percent_of_conductivity": 13}, "ground_state": {"method": "r²SCAN+rVV10", "program": "dft", "energy_above_hull_meV_per_atom": 0, "magnetic_order": "none"}, "notes_on_the_results": {"notes": ["The conductivity would be 18% higher without four-phonon scattering, and unchanged in the relaxation-time approximation.", "Our own correction for the longest sound waves, which phono3py's mesh samples poorly, gives 10% of the conductivity.", "Tunnelling isn't calculated again for the mean values without four-phonon scattering, with one isotope of each element and in grains, but is held at 0.09 W/(m K).", "By the fitted force constants, the lowest optical mode at Γ is 31 cm⁻¹, with 53% of its kinetic energy on Ba and 45% on Te (26% on Te1 and 19% on Te2); and the lowest mode of the waves that double the cell, at q = (0, 0, 1/2), is 19 cm⁻¹, with 60% of its kinetic energy on Te (31% on Te1 and 29% on Te2), 25% on In and 15% on Ba. Under 40 cm⁻¹ the fit can be off by tens of cm⁻¹, and can hide a weak instability.", "A separate calculation of its harmonic spectrum, by frozen waves, found no imaginary mode at its own wavevectors."]}, "run_times": {"this_property": ["Drawing of randomly displaced supercells: 1 s on 4 vCPUs (AMD EPYC).", "r²SCAN+rVV10 single point, 104 runs: from 13 s (42 atoms, 6 k-points) to 77 s (70 atoms, 4 k-points) on 16 vCPUs, summing to 43 min.", "r²SCAN DFPT permittivity and Born charges with their ground state (14 atoms, 48 k-points, further k-points of its own for the field's response): 86 s on 16 vCPUs (AMD EPYC).", "phono3py and FourPhonon, phonon Boltzmann transport with three-phonon scattering and randomly sampled four-phonon processes, after a fit of force constants to given forces (14 atoms, 550 three-phonon q-points): 4.2 min on 16 vCPUs (Intel Xeon).", "Together these used 13 vCPU-hours."]}}